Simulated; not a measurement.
{"material": "amorphous Co₇₄Zr₁₁Al₁₀Si₅", "nominal_atomic_percent": {"Al": 10.0, "Co": 74.0, "Si": 5.0, "Zr": 11.0}, "how_its_cells_were_made": "The learned potential PET-OMat-S 1.0 cooled 4 melts of about 100 atoms (starting temperature 2000 to 2200 K) at 22 to 24 K/ps, with its pressure corrected to DFT's, to 45% of their starting temperature, and then to 300 K in a few ps. VASP, in r²SCAN at one k-point, with collinear spin from a ferromagnetic start, then relaxed each glass's atoms and volume at 0 K. So fast a quench leaves more disorder than a real glass has, and the composition may really crystallise or unmix.", "cell": "Number 3 of 4. One cell's values scatter about the glass's.", "atoms_in_the_cell": {"Al": 10, "Co": 74, "Si": 5, "Zr": 11}, "structure": {"method": "A learned potential's quench, relaxed in r²SCAN by VASP.", "cubic_cell_side_angstrom": 10.76, "positions_angstrom": {"Al": [[0.16, 5.25, 7.03], [6.99, 5.42, 1.37], [5.91, 8.95, 7.25], [8.09, 5.75, 8.0], [3.97, 5.28, 9.3], [10.32, 8.73, 2.78], [7.13, 6.53, 3.79], [7.25, 0.58, 5.95], [6.54, 4.71, 5.66], [0.14, 6.45, 0.59]], "Co": [[10.43, 1.95, 1.9], [4.76, 6.61, 0.57], [0.11, 10.47, 0.78], [2.07, 10.2, 10.26], [2.06, 6.45, 5.08], [7.9, 4.33, 3.41], [5.94, 3.16, 2.25], [7.15, 7.12, 6.14], [6.73, 1.39, 0.77], [0.26, 2.97, 6.15], [8.88, 5.24, 5.61], [7.82, 8.14, 8.89], [0.65, 0.19, 3.1], [6.97, 0.4, 3.34], [2.15, 1.45, 1.62], [10.32, 6.87, 8.98], [5.21, 0.63, 7.75], [3.8, 9.79, 8.61], [1.11, 6.68, 2.81], [4.9, 5.32, 2.57], [6.73, 2.57, 4.35], [2.18, 4.19, 5.52], [3.44, 7.97, 7.08], [9.26, 4.36, 1.09], [5.3, 3.81, 0.06], [6.09, 4.18, 8.22], [5.0, 7.76, 9.24], [2.92, 0.71, 3.9], [5.73, 2.52, 6.52], [3.34, 7.51, 2.57], [10.69, 7.08, 4.82], [8.25, 9.28, 6.67], [4.33, 3.32, 4.3], [5.66, 7.81, 2.4], [4.74, 1.2, 2.56], [1.03, 1.61, 10.31], [2.06, 3.56, 8.04], [1.44, 5.24, 9.48], [10.05, 4.39, 9.46], [5.98, 9.93, 9.67], [7.8, 8.79, 2.53], [0.45, 1.71, 8.06], [1.79, 10.0, 7.31], [6.57, 9.14, 4.71], [6.84, 8.02, 0.33], [7.72, 0.09, 8.35], [5.4, 6.33, 7.46], [6.56, 1.94, 9.25], [6.4, 5.95, 9.77], [6.01, 10.07, 1.45], [4.34, 2.73, 8.57], [9.5, 7.35, 6.92], [9.04, 10.25, 4.42], [3.61, 3.29, 1.9], [8.88, 0.13, 2.0], [1.07, 7.68, 6.98], [8.04, 10.13, 10.7], [2.84, 3.28, 10.3], [4.08, 9.86, 5.93], [9.1, 6.61, 2.31], [9.42, 8.4, 0.41], [4.17, 8.87, 0.43], [2.63, 1.11, 8.69], [2.64, 5.84, 0.9], [1.54, 2.6, 3.78], [8.73, 7.99, 4.63], [5.14, 0.81, 4.88], [2.94, 10.1, 1.95], [1.51, 8.5, 1.22], [2.64, 5.81, 7.29], [4.61, 9.62, 3.48], [8.61, 6.26, 10.49], [0.74, 0.63, 5.41], [9.59, 0.62, 6.89]], "Si": [[7.67, 3.97, 9.97], [10.48, 9.34, 6.04], [2.69, 4.98, 3.31], [8.23, 2.57, 2.01], [4.24, 4.3, 6.65]], "Zr": [[8.47, 3.0, 7.33], [1.01, 3.87, 1.17], [2.98, 1.72, 6.26], [9.26, 1.77, 10.25], [2.21, 7.68, 9.51], [2.01, 9.0, 4.5], [10.3, 9.61, 8.9], [4.26, 1.03, 10.71], [10.52, 4.69, 3.76], [9.43, 1.96, 4.38], [4.58, 6.95, 4.95]]}}, "density": {"method": "The volume that VASP's r²SCAN gave after the learned potential's quench.", "known_error": "Against 31 measured amorphous metals it was 3% high on average, and its root-mean-square error in a change was 9%.", "g_per_cm3": 7.7}}